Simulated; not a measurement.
{"fragment": "SiIN(CH3)2", "formula": "SiC2H6NI", "face": "tetragonal MoSi₂(110)", "about": "Part of a network of reactions for the thermal atomic layer deposition of MoSi2 on itself. The slab was cut from the crystal at rev-vdW-DF2's lattice (a = 3.215, c = 7.867 Å), and is 6.8 Å thick, with its lowest 50% of atoms held and Mo and Si outermost. In rev-vdW-DF2 its surface energy is 8% above that of the lowest face that was tried, (112), at chemical potentials midway between those of the film's equilibria with its two neighbouring solids. In rev-vdW-DF2's tests of this slab with Cl, CO and an adatom, a finer k-mesh than the energies' moved an energy of adsorption by up to 0.005 eV (0.2%), a wider cell (where the site was the same) by 0.007 eV (0.3%), and more held layers by 0.04 eV (2.1%), where the percentages are of those energies' mean size. The film is taken to be this form of the crystal, though it may grow in another, or be amorphous.", "method": "Plane-wave PAW DFT. rev-vdW-DF2 made the structures and vibrations, from starts that learned potentials proposed, and r²SCAN+rVV10, optB88-vdW and RPBE are single points on those structures. optB88-vdW is close kin to rev-vdW-DF2, so their agreement shows little, and RPBE has no dispersion, so it binds large fragments too weakly. A star marks what is adsorbed. Each fragment is alone in its cell on a clean face, where a film that grows is crowded and rough. Energies are electronic, with no zero-point energy unless they say so. The slab is Mo28Si56, with its lowest 42 atoms held, in a cell of 1.25 nm² by 25 Å, with a dipole correction. Its k-mesh is 2×2 shifted for structures and 3×3 for energies, which are extrapolated from a Gaussian smearing of 0.2 eV. Each energy had a search for lower electronic states. rev-vdW-DF2's also tested for a magnet, and the other methods have spin only where it found one. Free molecules and solids were relaxed in rev-vdW-DF2 too, in cells and meshes of their own, and each method has one cutoff for them and the slab. Atoms count as bonded within 1.22 times the sum of their covalent radii plus 0.1 Å, and hollows of different stacking aren't told apart. Wavenumbers are with the slab held still, so by the reduced mass the stretch of a bond to one of its atoms is too low, by up to about half where that atom is much the lighter.", "search": "The learned potential PET-MAD relaxed 112 starts, which were made by docking it at random sites. It then tried 96 changes to the lowest. Another learned potential relaxed 144 more starts. DFT relaxed 5 of the proposed structures.", "known_errors": ["Against 9 binding energies of H, O and small molecules on Ru, Rh and Ir, derived from measurements, the mean absolute error was 0.33 eV (29% of the mean size) in rev-vdW-DF2, 0.49 (43%) in r²SCAN+rVV10, 0.33 (29%) in optB88-vdW and 0.29 (25%) in RPBE. In rev-vdW-DF2, all of them were too strong. RPBE's error is mostly that of NH₃ and two alkanes, which it binds too weakly or not at all. In rev-vdW-DF2, 7 differences between them of over 0.2 eV (0.61 on average) were 25% off, and 100% had the right sign. So rev-vdW-DF2 missed our pass mark (0.2 eV and 25%, with differences under 50% off and 85% right in sign). Trends between faces are barely tested. No measured case had a halogen, a precursor or a large ligand, or was on Mo or a compound.", "A random 75 early fragments were searched again, about three times as hard and from another seed. In rev-vdW-DF2 that found a state over 0.1 eV lower (3% of a mean formation energy) in 6 of them, by at most 0.8 eV. The larger ones among them had had about 50 to 65 starts on PET-MAD, where later ones have 112."], "first_starts_that_became_something_else_on_PET-MAD": {"SiN(CH3)2* + I*": 62}, "formation_energy_eV": {"reaction": "2 CH4(g) + NH3(g) + SiH4(g) + HI(g) → SiIN(CH3)2* + 5 H2(g)", "rev-vdW-DF2": -1.19, "r²SCAN+rVV10": -0.85, "optB88-vdW": -1.19, "RPBE": 0.86, "range": "2.05 eV, 200% of their mean size (0.34 eV without RPBE)", "signs": "differ, but only by RPBE's"}, "in_rev-vdW-DF2": {"bonded": "N to 1 Mo; Si to 1 Mo and 2 Si; I to 1 Mo", "bonds_to_the_slab_Å": {"N5–Mo(s)": [2.25], "Si10–Si(s)": [2.36, 2.36], "Si10–Mo(s)": [2.85], "I11–Mo(s)": [2.8]}, "own_bonds_Å": {"C1–N5": 1.48, "N5–C6": 1.48, "N5–Si10": 1.9, "Si10–I11": 3.12}, "bader_charge_e": -0.42, "bader_charges_e": {"C1": 0.3, "N5": -1.31, "C6": 0.3, "Si10": 0.65, "I11": -0.41}, "work_function_eV": {"clean": 4.45, "with_it": 4.38}, "d_band_centre_of_the_bonded_atoms_when_clean_eV": -0.11, "largest_move_of_a_slab_atom_Å": 0.19, "wavenumbers_cm-1": "27 51 81 109 118 169 207 239 269 278 286 327 338 448 515 890 1006 1062 1105 1118 1195 1377 1400 1410 1429 1432 1444 2898 2901 2961 2963 2989 2991", "poses_and_their_eV_above_it_on_the_structures_mesh": [["N to 1 Mo; Si to 1 Mo and 2 Si; I to 1 Mo", 0.0], ["Si to 1 Mo and 2 Si; I to 1 Mo", 0.14], ["Si to 1 Mo and 1 Si; I to 1 Mo", 0.28]], "structure_Å": "C1 0.00 0.00 2.97; H2 -0.12 -1.09 2.87; H3 -0.02 0.26 4.04; H4 0.98 0.28 2.56; N5 -1.09 0.70 2.25; C6 -2.36 0.46 2.97; H7 -3.16 1.09 2.56; H8 -2.66 -0.60 2.87; H9 -2.24 0.70 4.04; Si10 -0.72 2.55 2.03; I11 -0.14 5.53 2.74; Mo(s) -1.10 0.59 0.00; Si(s) 0.70 2.67 0.16; Si(s) -2.00 3.21 0.16; Mo(s) -0.20 5.25 -0.05"}, "doubts": ["Some of these results are doubtful; see the notes after them."], "notes_on_the_results": {"doubts": ["In DFT 1 of its 5 starts didn't stay whole, and the lowest of those became SiN(CH3)2* + I*, so this minimum may be a high and short-lived one, whose energy is no guide to how strongly the face binds it."]}, "run_times": ["a search for a fragment's poses with the learned potential PET-MAD (95 atoms): 754 s on 16 vCPUs (AMD EPYC).", "relaxations with a learned potential, and not DFT (95 atoms): 26 s on one shared H100.", "rev-vdW-DF2 relaxation of a slab, 6 runs (84 to 95 atoms): 23 to 450 s each on 16 vCPUs (AMD EPYC, Intel Xeon).", "rev-vdW-DF2 single point on a slab, with a search for lower electronic states, 3 runs (84 to 95 atoms): 23 to 313 s each on 16 vCPUs (AMD EPYC).", "r²SCAN+rVV10 single point on a slab, with a search for lower electronic states, 2 runs (84 to 95 atoms): 89 to 228 s each on 16 vCPUs (AMD EPYC, Intel Xeon).", "optB88-vdW single point on a slab, with a search for lower electronic states, 2 runs (84 to 95 atoms): 34 to 55 s each on 16 vCPUs (AMD EPYC, Intel Xeon).", "RPBE single point on a slab, with a search for lower electronic states, 2 runs (84 to 95 atoms): 36 to 37 s each on 16 vCPUs (AMD EPYC).", "rev-vdW-DF2 force constants of an adsorbate by finite differences in the DFT code, 2 runs (95 atoms): 397 to 695 s each on 16 vCPUs (AMD EPYC, Intel Xeon)."]}